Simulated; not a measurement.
{"formula": "Pd8ZnAs2", "space_group": "Cm", "property": "relaxed structure and formation energy", "method": {"name": "r²SCAN", "program": "dft", "known_error": "On alloys and other crystals with few anions or none in our tests, it missed measured formation enthalpies by 0.05 eV per atom and volumes by 1.5% on average. Its competing phases and elements may have used any of our builds. Put on one zero, their energies agreed within 0.13 meV per atom in nine of ten, but about one magnetic run in fifty ended in another state."}, "notes": ["A learned potential took the relaxation's first steps, and DFT finished it. No distortion of lower symmetry was looked for, except any that an order of spins or orbitals brings, so the crystal may be unstable against one.", "The hull is built from a list of measured and predicted phases of these elements, in the same method. Most of those were relaxed by a learned potential and then loosely by DFT, which in a few left the potential's cell as it was.", "In our tests the cohesive energies of 22 transition metals missed by 0.4 eV per atom on average, and a compound carries its elements' errors in proportion.", "The states at the Fermi level are averaged over about 0.1 eV.", "A label such as Pd1 counts that element's sites, in the structure's order.", "The formation energy is relative to fcc Pd (ferromagnetic in r²SCAN, unlike the real metal; the moments lower that metal by about 10 meV per Pd atom), hcp Zn and black As (not its usual form).", "Our list of phases has no other structure of this formula, so none was compared."], "structure": {"cell": {"a": 6.988, "b": 12.698, "c": 4.691, "beta": 126.24}, "sites": [["Pd", "2a", 0, 0, 0], ["Pd", "2a", 0.2308, 0, 0.7143], ["Pd", "4b", 0.1061, 0.3845, 0.7736], ["Pd", "4b", 0.3854, 0.1941, 0.07], ["Pd", "4b", 0.3965, 0.3322, 0.5457], ["Zn", "2a", 0.6357, 0, 0.3062], ["As", "4b", 0.1756, 0.1607, 0.3593]], "relaxed_in": "r²SCAN", "before_relaxation": {"source": "a calculated one from the Alexandria database", "space_group": "Cm", "cell": {"a": 7.028, "b": 12.775, "c": 4.78, "beta": 126.43}, "sites": [["Pd", "2a", 0, 0, 0], ["Pd", "2a", 0.2252, 0, 0.708], ["Pd", "4b", 0.1065, 0.3831, 0.7854], ["Pd", "4b", 0.3828, 0.1921, 0.0791], ["Pd", "4b", 0.3936, 0.3308, 0.5513], ["Zn", "2a", 0.6293, 0, 0.3113], ["As", "4b", 0.1698, 0.1605, 0.3604]]}}, "values": {"formation_energy_eV_per_atom": -0.359, "energy_above_hull_meV_per_atom": 47, "cohesive_energy_eV_per_atom": 4.0, "band_gap_eV": 0.0, "states_at_fermi_level_per_eV_per_atom": 0.47, "unenhanced_sommerfeld_coefficient_mJ_per_K2_per_mol_of_atoms": 1.12, "density_g_per_cm3": 10.55, "volume_Å3_per_atom": 15.26, "magnetic_order": "none", "dimensions_of_bonding": 3, "is_polar": true, "nearest_neighbours_Å": {"Pd–As": 2.46, "Pd–Zn": 2.53}, "neighbours": {"Pd1": "2 As at 2.46 Å, 6 Pd at 2.64 to 2.79 Å and 1 Zn at 2.70 Å", "Pd2": "2 As at 2.52 Å, 1 Zn at 2.53 Å and 8 Pd at 2.64 to 2.91 Å", "Pd3": "1 As at 2.50 Å, 9 Pd at 2.72 to 3.00 Å and 2 Zn at 2.75 and 2.80 Å [1 more As at 3.28 Å]", "Pd4": "3 As (1 at 2.47, 1 at 2.55 and 1 at 2.77 Å), 8 Pd at 2.80 to 3.06 Å and 1 Zn at 2.84 Å", "Pd5": "3 As (1 at 2.51, 1 at 2.57 and 1 at 3.10 Å), 1 Zn at 2.59 Å and 9 Pd at 2.79 to 3.06 Å", "Zn": "10 Pd at 2.53 to 2.84 Å", "As": "9 Pd at 2.46 to 3.10 Å"}, "lowest_mixture_of_other_formulas": [{"formula": "Pd5ZnAs", "space_group": "P4/mmm", "share_of_atoms": 0.636, "formation_energy_eV_per_atom": -0.427, "structure_is_by_analogy": true}, {"formula": "Pd3As", "space_group": "I-4", "share_of_atoms": 0.364, "formation_energy_eV_per_atom": -0.368, "structure_is_from": "the Materials Project"}], "energy_above_that_mixture_meV_per_atom": 47}, "notes_on_the_results": {"notes": ["Through their 2 As, Pd1 and Pd2 each share an edge with 1 Pd, and corners with 14 Pd (Pd–As–Pd 59 to 156°). Through its 1 As, Pd3 shares corners with 8 Pd (Pd–As–Pd 64 to 145°). Through their 3 As, Pd4 and Pd5 each share edges with 3 Pd, and corners with 18 Pd (Pd–As–Pd 59 to 168°). That count leaves out Zn.", "No lower state came from starting with parallel spins."]}, "run_times": {"relaxation_and_ground_state": ["The learned potential PET-MAD, first guess at the structure, which DFT may not use (11 atoms): 14 s on 4 vCPUs (Intel Xeon).", "r²SCAN single point, 2 runs (11 atoms): 18 s (63 k-points, spin-polarised) and 24 s (192 k-points, light settings) on 4 vCPUs (AMD EPYC).", "r²SCAN single point, 3 runs (11 atoms): from 12 s (192 k-points, spin-polarised, light settings) to 19 s (528 k-points) on 16 vCPUs (AMD EPYC), summing to 43 s.", "r²SCAN relaxation (11 atoms, 216 k-points, 5 steps): 21 s on 16 vCPUs (AMD EPYC).", "r²SCAN single point with band energies (11 atoms, 270 k-points, bands at 398 k-points): 31 s on 16 vCPUs (AMD EPYC).", "Together these used 29 vCPU-minutes."]}}